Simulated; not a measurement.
{"formula": "Sr2MgGe2O7", "space_group": "P-42_1m", "property": "surface energy and band edges", "of": {"face": "(1 0 1)", "termination": "O (out of GeO), with Sr at 0.38 Å, O at 1.23 Å, O at 1.32 Å, Ge (out of GeO) at 1.43 Å and O at 1.72 Å beneath it as cut"}, "method": {"name": "r²SCAN on a slab, with HSE06 for the band edges that are marked so", "program": "dft", "known_error": "In our tests on ten faces, ionisation energies were on average 0.4 eV off in HSE06 and 0.8 in r²SCAN, and up to 1.1 and 1.7 too low (MgO), and seven faces' affinities 0.3 and 0.4 eV off on average, and up to 0.9 and 1.2; the surface energy is untested."}, "notes": ["The band edges are the crystal's own, and leave out the face's states in the gap.", "The cut isn't flat, but goes round some atoms.", "The cut breaks 17.6 Sr–O (2.58 to 2.88 Å) and 2.5 Mg–O (1.94 Å) bonds per nm², for the two new faces together.", "The slab is bare and stoichiometric. A learned potential (PET-OMat) chose its cut and starting positions, from which r²SCAN relaxed it, with its middle held. A reconstruction may have been missed.", "The remaining notes are on the crystal's structure and ground state.", "The gap in r²SCAN is typically 20 to 30% too narrow, by our tests."], "structure": {"cell": {"a": 8.175, "c": 5.318}, "sites": [["Sr", "4e", 0.1652, 0.6652, 0.4917], ["Mg", "2a", 0, 0, 0], ["Ge", "4e", 0.3572, 0.8572, 0.0505], ["O", "2c", 0, 0.5, 0.817], ["O", "4e", 0.3615, 0.8615, 0.7261], ["O", "8f", 0.0816, 0.1783, 0.7949]], "relaxed_in": "r²SCAN", "starting_structure": "a calculated one from the Materials Project", "slab": {"atoms": 120, "thickness_A": 22.3, "surface_cell": {"a": 8.18, "b": 9.75, "gamma": 90.0}}}, "values": {"surface_energy_J_per_m2": 0.96, "ionisation_energy_eV": 6.53, "electron_affinity_eV": 2.14, "ionisation_energy_hse06_eV": 7.34, "electron_affinity_hse06_eV": 1.85, "gap_at_face_eV": 3.51, "filled_surface_states_above_valence_top_eV": 0.87, "tensile_surface_stress_averaged_over_directions_N_per_m": 0.2, "outer_atoms_move_out_from_slab_middle_A": {"O": 0.0}}, "ground_state": {"method": "r²SCAN", "program": "dft", "energy_above_hull_meV_per_atom": 0, "magnetic_order": "none"}, "run_times": {"this_property": ["The learned potential PET-OMat, first guess at the structure, which DFT may not use (24 atoms): 9 s on 4 vCPUs (AMD EPYC).", "The learned potential PET-OMat, screening and relaxations of candidate slabs, 3 runs (at most 128 atoms): from 3.4 min (1 face) to 11 min (12 faces) on 16 vCPUs (AMD EPYC), summing to 20 min.", "r²SCAN relaxation in a fixed cell, 2 runs (4 k-points, cell with vacuum): 37 s (48 atoms, 4 steps) and 4.6 min (72 atoms, 5 steps) on 4 vCPUs (Intel Xeon).", "r²SCAN relaxation in a fixed cell, 4 runs (cell with vacuum): from 28 s (72 atoms, 4 k-points, 4 steps) to 2.1 min (120 atoms, 4 k-points, 9 steps) on 16 vCPUs (AMD EPYC), summing to 4.2 min.", "r²SCAN single point, 7 runs: from 12 s (24 atoms, 45 k-points) to 4.2 min (72 atoms, 9 k-points, cell with vacuum) on 4 vCPUs, summing to 7.5 min.", "r²SCAN single point, 5 runs (cell with vacuum): from 19 s (72 atoms, 9 k-points) to 2.0 min (120 atoms, 9 k-points) on 16 vCPUs (AMD EPYC), summing to 4.2 min.", "r²SCAN single point with band energies, 3 runs (cell with vacuum): from 42 s (72 atoms, 9 k-points, bands at 10 k-points) to 3.1 min (120 atoms, 9 k-points, bands at 14 k-points) on 16 vCPUs (AMD EPYC), summing to 5.8 min.", "r²SCAN single point with band energies, 2 runs (24 atoms, bands at 1 k-point): 15 s (16 k-points) and 21 s (36 k-points) on 4 vCPUs (AMD EPYC).", "HSE06 single point with band energies (24 atoms, 16 k-points, bands at 2 k-points): 24 s on 16 vCPUs (AMD EPYC).", "HSE06 single point (72 atoms, 4 k-points, cell with vacuum): 35 min on 32 vCPUs (AMD EPYC).", "HSE06 single point, 2 runs (48 atoms, cell with vacuum): 6.6 min (4 k-points) and 12 min (6 k-points) on 16 vCPUs (AMD EPYC).", "Together these used 34 vCPU-hours.", "These runs were for 3 cuts of its faces together."]}}